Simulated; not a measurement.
{"formula": "Zn4Se3S", "space_group": "P-43m", "property": "quasiparticle band gap", "method": {"name": "G₀W₀ from r²SCAN, without phonons or spin–orbit coupling, but for the values that name the coupling", "program": "dft", "known_error": "In our tests on 44 semiconductors without heavy atoms, none an oxide, G₀W₀ from r²SCAN missed the measured band gap by 0.15 eV on average, and was more often too wide."}, "notes": ["For the gap with spin–orbit coupling, each band edge is moved as the coupling moves it in r²SCAN.", "The DFT code gives the quasiparticle levels, and our own scripts extrapolate them in plane waves and k-points and interpolate them onto a denser mesh of k-points."], "structure": {"cell": {"a": 5.597}, "sites": [["Zn", "4e", 0.2436, 0.2436, 0.2436], ["Se", "3c", 0, 0.5, 0.5], ["S", "1a", 0, 0, 0]], "relaxed_in": "r²SCAN", "starting_structure": "an ordered model of a disordered alloy, made by putting other elements into a structure from the Materials Project or the Crystallography Open Database and relaxing it with the learned potential PET-OMat"}, "values": {"band_gap_eV": 2.89, "gap_type": "direct", "valence_top_at": "Γ", "conduction_bottom_at": "Γ", "least_direct_gap_eV": 2.89, "numerical_error_eV": 0.06, "quasiparticle_weight_at_valence_top": 0.78, "quasiparticle_weight_at_conduction_bottom": 0.81, "gap_between_the_same_states_in_r²SCAN_eV": 2.01, "gap_between_the_same_states_with_bare_exchange_eV": 8.8, "band_gap_with_spin_orbit_eV": 2.79, "least_direct_gap_with_spin_orbit_eV": 2.79}, "ground_state": {"method": "r²SCAN", "program": "dft", "energy_above_hull_meV_per_atom": 7, "band_gap_eV": 2.01, "magnetic_order": "none"}, "notes_on_the_results": {"notes": ["On 54 k-points, with the screening and the empty bands cut off at 100 eV, G₀W₀'s gap is an unconverged 2.86 eV. Extrapolating the mesh, from 27 and 54 points, changes that by +0.04 eV. Extrapolating the basis, by runs with harder PAW files and cutoffs of up to 260 eV on a coarser mesh, and by a remainder that is fitted to higher cutoffs in small cells, changes it by 0.00 eV. The numerical error is about ±0.06 eV, mostly from the basis."]}, "run_times": {"this_property": ["G₀W₀@r²SCAN quasiparticle energies with their ground state, 6 runs (8 atoms): from 8 s (4 k-points, 449 bands, 100 eV screening cutoff) to 72 s (54 k-points, 449 bands, 100 eV screening cutoff) on 4 vCPUs, summing to 2.9 min.", "r²SCAN single point with band energies (8 atoms, 54 k-points, bands at 6 k-points): 7 s on 4 vCPUs (Intel Xeon).", "r²SCAN+SOC single point with band energies (8 atoms, 54 k-points, with a search for the band edges over many further k-points): 7 s on 16 vCPUs (AMD EPYC).", "Together these used 14 vCPU-minutes."]}}